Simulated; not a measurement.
{"formula": "Y3Ir2PdAl3", "space_group": "P-62m", "property": "Mössbauer parameters", "of": {"nucleus": "193Ir"}, "method": {"name": "r²SCAN", "program": "dft", "known_error": "These runs use's own PAW data, which differ from the ground state's."}, "notes": ["Spin–orbit coupling is left out, which can move the gradients at and beside Ir. In our tests it moved some heavy elements' by next to nothing, and Bi's in Bi₂Se₃ by over half."], "structure": {"cell": {"a": 7.062, "c": 4.013}, "sites": [["Y", "3f", 0.4169, 0, 0], ["Ir", "2d", "1/3", "2/3", 0.5], ["Pd", "1a", 0, 0, 0], ["Al", "3g", 0.7543, 0, 0.5]], "relaxed_in": "r²SCAN", "starting_structure": "a calculated one from the Open Quantum Materials Database"}, "values": {"sites": {"Ir": {"isomer_shift_mm_per_s": 1.91, "quadrupole_splitting_mm_per_s": 4.98, "Vzz_1e21_V_per_m2": 32.3, "asymmetry": 0, "Vzz_axis": "along c"}}}, "ground_state": {"method": "r²SCAN", "program": "dft", "energy_above_hull_meV_per_atom": 48, "magnetic_order": "none"}, "notes_on_the_results": {"notes": ["The parameters are for atoms at rest. Velocities are for the γ ray of 73 keV. The splitting has the sign of eQVzz, for the ground level's tabulated quadrupole moment Q of +751 mb (Stone, IAEA, INDC(NDS)-0833, 2021).", "By Löwdin's projections in the DFT code, Ir's d orbitals hold 8.20 electrons, and dxy + dx²−y² − (dxz + dyz)/2 − dz² is −0.05, with z along the axis of Vzz. These counts move charge from anions to cations, so they compare only between sites with like neighbours, and to about 0.03 electron. A positive imbalance makes Vzz more positive, but uneven p orbitals, which aren't counted, often outweigh it.", "The isomer shift is against Ir metal, from the density at the nucleus by a straight line that is fitted to the measured shifts of 7 sites. So few sites make the known error itself unsure, and five of them are complex ions, which we calculated in salts of our own choice."]}, "run_times": {"this_property": ["r²SCAN single point with electric field gradients (9 atoms, 2,880 k-points): 43 s on 4 vCPUs (Intel Xeon).", "r²SCAN single point with electric field gradients on a coarser k-mesh as a check (9 atoms, 1,296 k-points): 80 s on 4 vCPUs (Intel Xeon).", "r²SCAN single point (9 atoms, 588 k-points): 24 s on 4 vCPUs (AMD EPYC).", "Together these used 9.8 vCPU-minutes."]}}